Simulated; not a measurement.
{"formula": "Sr17Ge6N14", "space_group": "P-1", "property": "orbital make-up of the electronic states", "method": {"name": "r²SCAN, with Löwdin's projections of the states", "program": "our DFT code", "known_error": "In our tests on 61 crystals, our DFT code and VASP agreed within 0.05 eV on a centre and 1 point on a share nine times in ten, but another choice of orbitals often changes a share by 10 to 60% of itself, and typically moves a centre by 0.1 eV, or by 0.3 for an early metal's d and 0.7 for a metal's p."}, "notes": ["Our DFT code projects the states on free atoms' orbitals, made orthogonal by Löwdin's method, and our own script averages over energy, so counts and shares are approximate.", "A shell's centre is the mean energy of the middle 80% of its filled states, over all its element's atoms, and its marks are the means around their 10% and 90% points. Its count includes its share of the bonds, so a formally empty shell has one too.", "What a shell has below the lowest energy that is counted, as in the 2s bands of N, O and F, is left out, so its count can be short.", "Energies are from the valence-band top, and states are counted down to −12 eV, or −17 for Ge 4s. A shell may have gaps between its marks, so its centre is a mean and needn't be a level. Weight in a distant band can pull a mark far out, and the centre too.", "The shares of the highest filled and the lowest empty state are means over any states that are degenerate with them. Those within 0.3 eV can differ, since a flatter band nearby can outweigh that state.", "The empty d shell of Sr is projected on for the shares, and not for the counts.", "The d shell of Sr is wide enough to take in part of the neighbours' states, so its weight in the filled states can be too high."], "caution": "Some of these results are doubtful; see the notes after them.", "values": {"filled_shells": {"Ge 4s": {"electrons_per_atom": 1.2, "centre_eV": -8.2, "lower_mark_eV": -15.4, "upper_mark_eV": -6.5}, "Ge 4p": {"electrons_per_atom": 2.3, "centre_eV": -1.84, "lower_mark_eV": -4.4, "upper_mark_eV": -0.2}, "N 2p": {"electrons_per_atom": 4.6, "centre_eV": -2.53, "lower_mark_eV": -4.8, "upper_mark_eV": -1.4}}, "shares_within_0.3_eV_of_the_valence_band_top_percent": {"Ge 4p": 54, "Sr 4d": 26, "N 2p": 12, "the rest": 8}, "shares_within_0.3_eV_of_the_conduction_band_bottom_percent": {"Sr 4d": 30, "N 2p": 9, "Ge 4s": 6, "Ge 4p": 5, "the rest": 49}, "shares_of_the_highest_filled_state_percent": {"Ge 4p": 64, "Sr 4d": 21, "N 2p": 9, "the rest": 6}, "shares_of_the_lowest_empty_state_percent": {"Sr 4d": 25, "Ge 4s": 8, "N 2p": 6, "the rest": 61}}, "structure": {"cell": {"a": 7.583, "b": 9.716, "c": 11.663, "alpha": 103.45, "beta": 95.15, "gamma": 109.78}, "sites": [["Sr", "1a", 0, 0, 0], ["Sr", "2i", 0.0416, 0.6393, 0.901], ["Sr", "2i", 0.0792, 0.7686, 0.3813], ["Sr", "2i", 0.139, 0.9695, 0.7155], ["Sr", "2i", 0.1998, 0.5885, 0.5829], ["Sr", "2i", 0.3415, 0.0875, 0.2496], ["Sr", "2i", 0.3604, 0.7292, 0.1662], ["Sr", "2i", 0.4196, 0.3206, 0.5651], ["Sr", "2i", 0.4638, 0.3999, 0.1312], ["Ge", "1d", 0.5, 0, 0], ["Ge", "1f", 0.5, 0, 0.5], ["Ge", "2i", 0.1729, 0.3175, 0.8716], ["Ge", "2i", 0.2031, 0.3588, 0.331], ["N", "2i", 0.0597, 0.83, 0.162], ["N", "2i", 0.0786, 0.2946, 0.4539], ["N", "2i", 0.1011, 0.2032, 0.1866], ["N", "2i", 0.1565, 0.5369, 0.3207], ["N", "2i", 0.2453, 0.4902, 0.9953], ["N", "2i", 0.3257, 0.2988, 0.7655], ["N", "2i", 0.4667, 0.3815, 0.3536]], "relaxed_in": "r²SCAN", "starting_structure": "a calculated one from the Open Quantum Materials Database"}, "ground_state": {"method": "r²SCAN", "program": "our DFT code", "energy_above_hull_meV_per_atom": 14, "magnetic_order": "none"}, "notes_on_the_results": {"notes": ["The rest of the states lies in shells that aren't named, such as most elements' outer s, or in no orbital, as between the atoms. At the conduction-band bottom it is so large that the named shells are a poor description. Most metals' empty p shells aren't projected on, so their neighbours' counts and shares take in part of that weight.", "The remaining notes are on the crystal's structure and ground state.", "In r²SCAN, a gap as narrow as this crystal's is often half the real one, or less."]}, "run_times": {"this_property": ["Our DFT code, r²SCAN single point with density of states, 2 runs (37 atoms, 48 k-points, 280-point k-mesh for the density of states): 5.2 to 8.5 min each on 16 vCPUs (Intel Xeon).", "Of these, the runs added for the analysis of the shells (methods run: r²SCAN) used 84 vCPU-minutes.", "Of these, the runs added for the analysis of the band edges (methods run: r²SCAN) used 2.3 vCPU-hours.", "A calculation may also rest on runs that weren't added for it."]}}